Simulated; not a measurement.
{"formula": "CaSn2O5", "space_group": "P-1", "property": "large polarons", "method": {"name": "r²SCAN, by Fröhlich's model and Feynman's solution of it, from the band masses, the Born charges and the vibrations at Γ", "program": "dft", "known_error": "In our tests on six simple semiconductors and halides, the electrons' coupling lay within 20% of the value that follows from measurements in five (listed by Devreese, arXiv:cond-mat/0004497) and was half of it in CuCl (whose measured phonon we took from memory), and holes, edges of d or f bands and compounds of Pb, Bi or Po weren't tested."}, "notes": ["Spin–orbit coupling is left out. Where an edge is made of the levels of Sn, other than s levels, it can change that carrier's mass severalfold, and the other values change with the mass.", "Masses are in electron masses, at the polar phonons' energy from each band edge, and α is the Fröhlich coupling. The model leaves out short-range forces, which can trap a carrier whatever its α.", "Here k is in the reciprocal vectors of the cell that is given.", "The remaining notes are on the crystal's structure and ground state.", "The gap of an oxide of Zn, Cd, In or tetravalent Sn in r²SCAN is often half the real one."], "caution": "The crystal's structure or ground state is in some doubt; see the notes after the results.", "structure": {"cell": {"a": 5.417, "b": 6.108, "c": 7.461, "alpha": 108.29, "beta": 92.13, "gamma": 114.24}, "sites": [["Ca", "2i", 0.3464, 0.7024, 0.2499], ["Sn", "1a", 0, 0, 0], ["Sn", "1b", 0, 0, 0.5], ["Sn", "2i", 0.3706, 0.7363, 0.7628], ["O", "2i", 0.0256, 0.669, 0.871], ["O", "2i", 0.2032, 0.0309, 0.2626], ["O", "2i", 0.263, 0.8581, 0.5656], ["O", "2i", 0.3036, 0.371, 0.6477], ["O", "2i", 0.407, 0.1786, 0.9767]], "relaxed_in": "r²SCAN", "starting_structure": "a guess, made by putting other elements into another crystal's structure, and relaxing or resizing it with learned potentials"}, "values": {"electron_frohlich_coupling": 1.72, "electron_polaron_binding_meV": 101, "electron_polaron_mass_m_e": 0.47, "hole_frohlich_coupling": null, "hole_polaron_binding_meV": null, "hole_polaron_mass_m_e": null, "mean_longitudinal_polar_phonon_meV": 57}, "ground_state": {"method": "r²SCAN", "program": "dft", "energy_above_hull_meV_per_atom": 68, "magnetic_order": "none"}, "notes_on_the_results": {"notes": ["ε∞ is 3.89 and ε₀ is 14.5, and 1/ε∞ − 1/ε₀, as a mean over directions, is 0.186. The longitudinal polar modes that screen most lie between 27 and 91 meV. One mean stands for them only roughly.", "Electrons, at Γ: the conductivity mass is 0.34, and α uses ⟨√m⟩² = 0.33. Summed over the polar modes, α is 1.72, and with a mean phonon of 57 meV the length √(ħ/2mω) is 14.1 Å. The polaron is bound by 101 meV, and its mass is 0.47.", "Holes, at a point near k = (0.05, 0.52, −0.33): the conductivity mass is 4.3, and α uses ⟨√m⟩² = 3.6. Summed over the polar modes, α is 5.65, and with a mean phonon of 57 meV the length √(ħ/2mω) is 4.3 Å. The polaron is bound by 359 meV, and its mass is 27. With the band's anisotropy, the coupling adds to the polaron's mass, to first order, as α = 6.22 would in a round band. By direction and band, the masses run from about 2.3 to 12 or more, so one mass stands for them only roughly. The polaron's binding and mass are unsure, since so strongly coupled a carrier may well trap itself and hop, which a large polaron's model doesn't describe. None of these numbers for the holes counts as a value, since in some directions their band turns back short of the energy at which its mass is fitted, so that the fitted masses jump from one direction to the next, and since in r²SCAN another valley at the zone-boundary point k = (0.5, −0.5, 0), or a flat stretch of the band, lies within 0.05 eV of their edge, and the model leaves that out.", "Each band within 0.12 eV of an edge is calculated out to 0.4 Å⁻¹ from it, and interpolated smoothly between the calculated directions. The conductivity mass is from the carriers' mean squared speed in those bands, by Boltzmann's weights. Their kT is set to two fifths of the phonons' energy, so that a parabolic band's current would be carried at that energy.", "For the coupling and the range of masses, a band is taken as a parabola in each direction, which understates α and the polaron's mass where it flattens further out. Where it doesn't reach the phonons' energy, the parabola is fitted where it comes nearest to that, and is rough. In the coupling, a split-off band counts by its Boltzmann factor at 300 K, or is left out if it's over 0.04 eV away and flat in some direction. A polaron's mass is the conductivity mass times the factor that Feynman's whole solution gives for the ellipsoid that best fits its band.", "The remaining notes are on the crystal's structure and ground state.", "Learned potentials relaxed some other structures of this formula and put them higher, and DFT didn't calculate them, so one may still be lower."]}, "run_times": {"this_property": ["r²SCAN DFPT Γ-point phonons, permittivity and Born charges with their ground state (16 atoms, 80 k-points, further k-points of its own for the field's response): 58 s on 16 vCPUs (AMD EPYC).", "r²SCAN single point with band energies, 4 runs (16 atoms, 60 k-points): from 4 s (bands at 29 k-points) to 15 s (bands at 393 k-points) on 16 vCPUs (AMD EPYC), summing to 39 s.", "r²SCAN single point with band energies, 2 runs (16 atoms, 60 k-points): 10 s (bands at 1 k-point) and 10 s (bands at 8 k-points) on 4 vCPUs (AMD EPYC).", "Together these used 27 vCPU-minutes."]}}